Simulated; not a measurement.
{"formula": "CaZn2Ti2O7", "space_group": "Imm2", "property": "lattice thermal conductivity", "of": {"temperature_K": 300}, "method": {"name": "the phonons' Boltzmann equation with three-phonon, four-phonon and isotope scattering, and wave-like tunnelling between branches, on forces from r²SCAN", "program": "The DFT code, phono3py 4.13 and FourPhonon 1.3, with our own scripts for the force constants", "known_error": "In our test of r²SCAN near 300 K on 44 crystals that are bonded in three dimensions, it lay typically 13% above single crystals' measured values and 50% above polycrystals', and one in ten was off by a factor of 2."}, "notes": ["The crystal is taken as perfectly ordered, and any mixing of its elements on one kind of site, as in a solid solution, would usually lower the conductivity, and greatly if their masses differ widely.", "The conductivity is a mean over directions, for the perfect lattice as it is at 0 K, whether or not that survives to this temperature.", "The force constants were fitted to the forces in 118 randomly displaced supercells, with Born charges found by perturbation theory with r²SCAN.", "The strongest bonds set the cubic forces' share, which says little of a loosely held atom.", "The carriers' medians are weighted by the heat that each mode carries, and that of the free path needn't be the product of the other two. These medians follow whichever modes still carry the heat, so more scattering can raise them.", "Branches are counted from the lowest at each wavevector.", "The phonons' mesh has 702 wavevectors, and a listed mode's share of the heat is that of all its equivalent wavevectors together. The modes nearest Γ also stand for the longer waves that the mesh misses, so their shares, and those of the lowest frequencies, depend on the mesh.", "Tunnelling between branches is in the conductivity, and is left out of the shares of the heat and of the medians.", "An element's sites are numbered in the order in which the structure lists them.", "Wavevectors q are in the reciprocal axes of the conventional cell. After ≡ comes the shortest equivalent one.", "The remaining notes are on the crystal's structure and ground state.", "In a wide-gap oxide of Ti, V, Nb, Ta, Mo or W, the gap in r²SCAN is typically 0 to 15% below the measured edge of absorption, by our tests."], "values": {"conductivity_W_per_m_K": 5.6, "conductivity_by_axis_W_per_m_K": {"a": 6.7, "b": 4.4, "c": 5.6}, "isotopically_pure_conductivity_W_per_m_K": 5.6, "conductivity_in_100_nm_grains_W_per_m_K": 4.3, "conductivity_by_axis_within_one_100_nm_grain_W_per_m_K": {"a": 5.7, "b": 3.1, "c": 4.0}, "frequency_below_which_heat_is_carried_in_100_nm_grains_cm-1": {"50%": 88, "90%": 301}, "percent_of_heat_by_the_lowest_three_branches_in_100_nm_grains": 60, "lattice_thermal_diffusivity_mm2_per_s": 2.1, "isochoric_heat_capacity_MJ_per_m3_K": 2.71, "heat_carriers": {"median_free_path_nm": 22, "median_speed_km_per_s": 3.2, "median_lifetime_ps": 6.4, "percent_of_heat_capacity_that_carries_half_the_heat": 1.2}, "frequency_below_which_heat_is_carried_cm-1": {"50%": 70, "90%": 236}, "percent_of_heat_by_frequency_cm-1": {"0 to 50": 31, "50 to 100": 36, "100 to 150": 14, "150 to 200": 7, "200 to 250": 3, "250 to 300": 2, "300 to 350": 1, "350 to 400": 1, "400 to 450": 2, "over 450": 4}, "percent_of_heat_by_branch": {"1": 24, "2": 25, "3": 20, "4": 4, "5": 4, "6": 3, "7 to 36": 20}, "modes_that_carry_the_most_heat": [{"branch": 3, "at": "q = (0, 0, 1/9)", "equivalent_wavevectors": 2, "frequency_cm-1": 47, "speed_km_per_s": 6.1, "lifetime_ps": 27, "percent_of_heat": 3.2}, {"branch": 3, "at": "q = (0, 1/3, 0)", "equivalent_wavevectors": 2, "frequency_cm-1": 43, "speed_km_per_s": 6.0, "lifetime_ps": 22, "percent_of_heat": 2.2}, {"branch": 3, "at": "q = (0, 1/3, 1/9)", "equivalent_wavevectors": 4, "frequency_cm-1": 65, "speed_km_per_s": 6.0, "lifetime_ps": 12, "percent_of_heat": 2.2}, {"branch": 3, "at": "q = (1/13, 1/3, 1/9)", "equivalent_wavevectors": 8, "frequency_cm-1": 79, "speed_km_per_s": 5.6, "lifetime_ps": 6.4, "percent_of_heat": 1.9}, {"branch": 3, "at": "q = (1/13, 1/3, 0)", "equivalent_wavevectors": 4, "frequency_cm-1": 65, "speed_km_per_s": 6.1, "lifetime_ps": 9.6, "percent_of_heat": 1.8}, {"branch": 1, "at": "q = (1/13, 1/3, 1/9)", "equivalent_wavevectors": 8, "frequency_cm-1": 29, "speed_km_per_s": 3.2, "lifetime_ps": 18, "percent_of_heat": 1.8}, {"branch": 2, "at": "q = (0, 1/3, 0)", "equivalent_wavevectors": 2, "frequency_cm-1": 26, "speed_km_per_s": 3.7, "lifetime_ps": 42, "percent_of_heat": 1.7}, {"branch": 2, "at": "q = (1/13, 1/3, 0)", "equivalent_wavevectors": 4, "frequency_cm-1": 34, "speed_km_per_s": 3.6, "lifetime_ps": 23, "percent_of_heat": 1.6}], "heat_capacity_weighted_anharmonic_linewidth_percent_of_frequency": 2.6, "cubic_forces_at_classical_thermal_displacements_percent_of_harmonic": 16, "four_phonon_percent_of_heat_carrying_phonons_scattering": 6, "tunnelling_percent_of_conductivity": 9}, "structure": {"cell": {"a": 3.569, "b": 16.103, "c": 4.915}, "sites": [["Ca", "2a", 0, 0, 0], ["Zn", "4d", 0, 0.2799, 0.4422], ["Ti", "4d", 0, 0.389, 0.939], ["O", "2b", 0, 0.5, 0.8087], ["O", "4d", 0, 0.1166, 0.3151], ["O", "4d", 0, 0.2665, 0.8498], ["O", "4d", 0, 0.3985, 0.3032]], "relaxed_in": "r²SCAN", "starting_structure": "a calculated one from the Alexandria database"}, "ground_state": {"method": "r²SCAN", "program": "dft", "energy_above_hull_meV_per_atom": 58, "magnetic_order": "none"}, "notes_on_the_results": {"notes": ["The conductivity would be 7% higher without four-phonon scattering, and 1% lower in the relaxation-time approximation.", "Our own correction for the longest sound waves, which phono3py's mesh samples poorly, gives 12% of the conductivity.", "The grains' walls are taken to scatter every phonon. The conductivity in grains includes 0.50 W/(m K) of tunnelling, which was calculated again with the walls' scattering added to the modes' widths. The values by axis within one grain include tunnelling.", "Tunnelling isn't calculated again for the mean values without four-phonon scattering and with one isotope of each element, but is held at 0.50 W/(m K).", "By the fitted force constants, the lowest optical mode at Γ is 121 cm⁻¹, moving the atoms mostly along a, with 43% of its kinetic energy on Zn, 38% on Ti and 18% on O; and the lowest mode of the waves that double the cell, at the zone-boundary point q = (0, 0, 1) ≡ (0, 1, 0), is 68 cm⁻¹, moving the atoms mostly along c, with 60% of its kinetic energy on Zn, 24% on O (12% on O3) and 15% on Ti. A mode can be low because its atoms are heavy, so these shares needn't show which atom is held most loosely.", "A separate calculation of its harmonic spectrum, by frozen waves, found no imaginary mode at its own wavevectors."]}, "run_times": {"this_property": ["Drawing of randomly displaced supercells: 2 s on 4 vCPUs (AMD EPYC).", "r²SCAN single point, 78 runs: from 9 s (48 atoms, 4 k-points) to 25 s (60 atoms, 6 k-points) on 4 vCPUs (AMD EPYC), summing to 20 min.", "r²SCAN single point, 44 runs (60 atoms): from 6 s to 11 s (both of those: 8 k-points) on 16 vCPUs (AMD EPYC), summing to 6.7 min.", "r²SCAN DFPT permittivity and Born charges with their ground state (12 atoms, 80 k-points, further k-points of its own for the field's response): 8 s on 16 vCPUs (AMD EPYC).", "phono3py and FourPhonon, phonon Boltzmann transport with three-phonon scattering and randomly sampled four-phonon processes, after a fit of force constants to given forces (12 atoms, 702 three-phonon q-points): 3.4 min on 16 vCPUs (Intel Xeon).", "Together these used 4.1 vCPU-hours."]}}